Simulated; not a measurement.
{"title": "SnCl₄(g) → SnCl₃* + Cl*, at the two atoms of one dimer (bare Ge and bare Sn) on otherwise H-covered Ge(001)-2×1", "sort": "dissociative adsorption", "process": "epitaxy on Ge from the vapour, or its doping, pretreatment or contamination", "equation": "SnCl₄(g) → SnCl₃* + Cl*", "surface": "H-covered Ge(001)-2×1: rows of dimers, eight to a cell. Each dangling bond bears H, except at the reacting site. The site is the two atoms of one dimer (Ge and Sn), which are bare. What it costs to uncover a site isn't counted. In the equation, * marks a group on the surface.", "molecules": ["tin tetrachloride"], "series": [{"series": "dissociative adsorption, as the site's atoms change (reaction: SnCl₄(g) → SnCl₃* + Cl*; crystal: Ge; face: (001)-2×1; cover of the other sites: H; site: the two atoms of one dimer)", "what_changes": "the site's atoms", "here": "at the two atoms of one dimer (bare Ge and bare Sn)"}, {"series": "dissociative adsorption, as the reaction changes (crystal: Ge; face: (001)-2×1; cover of the other sites: H; at the two atoms of one dimer (bare Ge and bare Sn))", "what_changes": "the reaction", "here": "SnCl₄(g) → SnCl₃* + Cl*"}, {"series": "dissociative adsorption, as the site changes (reaction: SnCl₄(g) → SnCl₃* + Cl*; crystal: Ge; face: (001)-2×1; cover of the other sites: H; site's atoms: Ge and Sn)", "what_changes": "the site", "here": "at the two atoms of one dimer (bare Ge and bare Sn)"}], "method": {"slab": "The slab has 7 atomic layers, and was built at the bulk's r²SCAN+rVV10 lattice constants. Its lowest two layers are held, as is the underside's ending of H. The top's reconstruction and cover were chosen, and weren't tested against others. For this record DFT relaxed all but the 64 held atoms of the slab's 158 (SnGe₁₁₁H₄₆), in a periodic cell of 16.00 by 16.00 Å at 90° (2.56 nm²) that is 30 Å high.", "dft": "Plane-wave PAW DFT in our DFT code, with a cutoff of 510 eV (around which the plane waves fade out), the single k-point (0.25, 0.25), Gaussian smearing of 0.02 eV and a dipole correction. Each gas is one molecule in a box, at the same cutoff. Structures were converged on r²SCAN+rVV10's own forces, to 0.03 eV/Å unless a doubt says otherwise, by our optimiser, in which a learned potential only chooses the next point. Each energy is then a single point with a search for lower electronic states, magnetic ones included. The values in HSE06-D3(BJ), rev-vdW-DF2 and RPBE are such single points on r²SCAN+rVV10's structures, and not those methods' own minima or saddles. RPBE has no dispersion term, so can put a state that dispersion binds, as it does a large adsorbed molecule, far too high.", "search": "Paths were searched with the potential PET-MAD (PET-MAD-S 1.6, learned from r²SCAN without spin), with D3(BJ) added. From 2 choices of reacting atoms it relaxed 104 poses with the bonds half made, tried to climb from 13 of them to saddles, and drove the bonds from 10 other starts, and found 8 paths, repeats included. The choices were of these sorts: SnCl₃ goes to the Ge atom and Cl to the Sn atom; SnCl₃ goes to the Sn atom and Cl to the Ge atom. 3 of the lowest paths were then tried in DFT. The record gives one that runs downhill from the gas if there is one, and otherwise the lowest, preferring those without side reactions. Each saddle has a negative curvature in DFT, and was followed down on both sides. A lower path, or another reaction altogether, may exist. Any barrier between the gas and the path's start wasn't searched for in DFT.", "clusters": "A value “on a cluster” is the slab's in HSE06-D3(BJ), plus the named method's less HSE06-D3(BJ)'s on H12Cl4Ge8Sn2, which is cut from each structure around the reacting atoms, with H on its 12 cut bonds. A gas is its own cluster. Those runs are our DFT code's, all-electron and scalar-relativistic, with the functionals in x2c-TZVPPall with added diffuse functions, and with no counterpoise correction. Whatever the cluster leaves out, such as most of a molecule's binding by dispersion, stays the hybrid's.", "zero_point_terms": "They are harmonic, from the vibrations of 11 atoms at and around the reacting bonds, with all the others held. Each is for r²SCAN+rVV10's own states, and needn't suit a method whose value is between others.", "warnings": "The optimiser's points go through the program's interface for dynamics, which can warn of a trajectory's energy whenever the search jumps to an unrelated structure. A real change of electronic state at a given structure shows against its single point, and is then listed as a doubt."}, "known_errors": ["This sort of step missed our check against measurements. Against 3 measured activation energies of hydrides' and HCl's sticking on Si(001) and Ge(001), with zero-point terms added and the lowest of our mechanisms for each, r²SCAN+rVV10 was off by 0.33 eV on average (98% of their mean size), and too low in each. On the same structures the error was 0.26 eV (77%) in HSE06-D3(BJ), 0.21 eV (62%) in rev-vdW-DF2, 0.19 eV (57%) in RPBE. An apparent activation energy of sticking is only a rough measure of the saddle's energy from the gas.", "In 94 random steps of this kind, a second search with two to four times the tries found a path more than 0.1 eV lower, or one with no barrier, in 6, where barriers averaged 1.0 eV. Six slower ones hadn't ended, and neither search can find a mechanism that wasn't among its routes.", "On our structures, mostly of non-metals, VASP's single points repeated 133 of r²SCAN+rVV10's barriers to 0.008 eV on average (1% of their mean size), and 159 reaction energies to 0.012 eV (1%). A finer k-mesh moved such values by under 0.01 eV on average (under 1%), and by 0.17 eV at most.", "Energies are electronic ones, extrapolated to no smearing, with no zero-point, thermal or entropy terms and no spin–orbit coupling. They hold for this slab and coverage, and the slab's size wasn't varied for this case."], "doubts": ["Some of these results are doubtful; see the notes after them."], "reacting_bonds": {"site_and_mechanism": "SnCl₃ goes to the Ge atom and Cl to the Sn atom", "bonds_to_form": ["Sn159–Ge11", "Cl160–Sn12"], "bonds_to_break": ["Sn159–Cl160"]}, "outcome": "One saddle was found on the path. After that the atoms had to be dragged into the product's bonding, and fell out of it when they were let go, so the path's end is no minimum.", "values": [{"quantity": "barrier, for a part of the step"}, {"quantity": "saddle's energy from the gas, for a part of the step"}, {"quantity": "adsorption energy", "definition": "The energy of the adsorbed complex less that of the reactants apart. It's negative where the gas binds, before it reacts. Only places near the reacting sites were searched.", "eV": {"r²SCAN+rVV10": -0.84, "HSE06-D3(BJ)": -1.01, "rev-vdW-DF2": -0.66, "RPBE": 0.32, "ωB97M-V on a cluster": -0.9}, "agreement": "The slab's 3 methods with dispersion agree on the sign, and span 0.35 eV, or 42% of r²SCAN+rVV10's value. RPBE, without dispersion, has the opposite sign to r²SCAN+rVV10.", "zero_point_term_to_add_eV": {"r²SCAN+rVV10": 0.01}}, {"quantity": "reaction energy to the lowest product found", "definition": "The same equation's energy, to the lowest product of a separate search over sites and conformers, which a learned potential proposed and DFT relaxed. No path to that product was calculated. This case's series take this value. Its route or site, before it relaxed: SnCl₃ goes to the Ge atom and Cl to the Sn atom. In it Ge11 is bonded to Ge23, Ge27, Sn159 and Sn12; Sn12 is bonded to Cl160, Ge24, Ge28 and Ge11; Sn159 is bonded to Cl162, Cl163, Cl161 and Ge11; Cl160 is bonded to Sn12.", "eV": {"r²SCAN+rVV10": -2.48, "HSE06-D3(BJ)": -2.74, "rev-vdW-DF2": -2.13, "RPBE": -1.25}, "agreement": "The slab's 3 methods with dispersion agree on the sign, and span 0.61 eV, or 25% of r²SCAN+rVV10's value. RPBE, without dispersion, has the same sign as r²SCAN+rVV10."}], "notes": ["Where two minima follow each other on the path, the saddle between them wasn't located. They can differ in conformation or in bonding.", "In the potential, 4 of the 8 paths that were found reached the product with no saddle.", "No rate is given, since the barrier or the vibrations that were calculated don't support one."], "states": {"about": "All of these are r²SCAN+rVV10's, unless a key names another method. An atom's number is its place in the cell, and a bonded neighbour is any atom within about 1.3 times the sum of the covalent radii, which at a saddle can be a mere contact. Energies count from the surface before the step, with any arriving gas far away. An imaginary wavenumber is from DFT's curvature along a direction that the optimiser's model gave, so its size is a lower limit. Bader's charges are left out where their basins were doubtful, and on a slab with covalent bonds between like atoms, where their signs can mislead. Löwdin's are on another scale, and are too positive by the electrons that their orbitals miss, as their mean shows. A slab's gap and edges are those of the whole thin slab at its k-points, surface states and underside included, so they aren't the material's own. Those points omit Γ, so they can overstate even the slab's gap, and serve only to compare states. Where a molecule has no bound empty level, its LUMO is a state of its box. The dipole is the whole cell's, and is positive where its positive end is on top.", "in_order": [{"state": "the surface before the step", "is": "a minimum", "bonded_neighbours_Å": {"Ge11": "Ge23 2.43, Ge27 2.43, Sn12 2.73", "Sn12": "Ge28 2.71, Ge24 2.71, Ge11 2.73"}, "loewdin_charges_e": {"Ge11": 0.16, "Sn12": 0.08, "mean of all atoms": 0.03}, "gap_eV": {"r²SCAN+rVV10": 1.05, "HSE06-D3(BJ)": 1.43}, "band_edges_from_the_vacuum_eV": {"r²SCAN+rVV10": {"highest_filled": -5.06, "lowest_empty": -4.02}, "HSE06-D3(BJ)": {"highest_filled": -5.22, "lowest_empty": -3.79}}, "dipole_e_Å": 0.17}, {"state": "the arriving gas", "is": "a molecule of SnCl₄", "lengths_Å": {"Sn159–Cl160": 2.29}, "bonded_neighbours_Å": {"Sn159": "Cl160 2.29, Cl163 2.30, Cl161 2.30, Cl162 2.30", "Cl160": "Sn159 2.29"}, "loewdin_charges_e": {"Sn159": 1.33, "Cl160": -0.27, "mean of all atoms": 0.05}, "homo_lumo_gap_eV": {"r²SCAN+rVV10": 4.75, "HSE06-D3(BJ)": 5.72}}, {"state": "the adsorbed complex", "is": "a minimum off the path, the lowest that was found with the gas whole, which may lie at another site", "energy_eV": -0.84, "lengths_Å": {"Sn159–Cl160": 2.32, "Sn159–Sn12": 2.78, "Cl163–Sn12": 3.49}, "bonded_neighbours_Å": {"Sn12": "Ge28 2.59, Ge24 2.62, Ge11 2.67, Sn159 2.78", "Sn159": "Cl160 2.32, Cl161 2.37, Cl162 2.49, Cl163 2.53, Sn12 2.78", "Cl160": "Sn159 2.32", "Cl163": "Sn159 2.53"}, "loewdin_charges_e": {"Sn12": 0.23, "Sn159": 1.05, "Cl160": -0.29, "Cl163": -0.46, "mean of all atoms": 0.03}, "gap_eV": {"r²SCAN+rVV10": 0.86, "HSE06-D3(BJ)": 1.24}, "dipole_e_Å": -1.07, "other_bonds_since_the_reactants": "Sn12–Sn159 formed"}, {"state": "the path's start", "is": "a minimum", "energy_eV": -0.49, "lengths_Å": {"Sn159–Ge11": 4.28, "Cl160–Sn12": 4.05, "Sn159–Cl160": 2.29}}, {"state": "the saddle", "is": "a saddle", "energy_eV": -0.38, "lengths_Å": {"Sn159–Ge11": 4.12, "Cl160–Sn12": 3.22, "Sn159–Cl160": 2.37}, "angles_deg": {"Cl160–Sn159–Ge11": 63, "Sn159–Cl160–Sn12": 127}, "imaginary_wavenumber_per_cm": 86, "bonded_neighbours_Å": {"Ge11": "Ge23 2.44, Ge27 2.45, Cl163 2.57, Sn12 2.76", "Sn12": "Ge28 2.69, Ge24 2.71, Ge11 2.76", "Sn159": "Cl161 2.33, Cl162 2.34, Cl160 2.37, Cl163 2.44", "Cl160": "Sn159 2.37"}, "loewdin_charges_e": {"Ge11": 0.16, "Sn12": 0.12, "Sn159": 1.15, "Cl160": -0.24, "mean of all atoms": 0.03}, "gap_eV": {"r²SCAN+rVV10": 0.49, "HSE06-D3(BJ)": 0.71}, "dipole_e_Å": 0.07, "other_bonds_since_the_reactants": "Ge11–Cl163 formed"}, {"state": "intermediate 1", "is": "a minimum", "energy_eV": -2.13, "lengths_Å": {"Sn159–Ge11": 4.2, "Cl160–Sn12": 2.36, "Sn159–Cl160": 5.16}, "bonded_neighbours_Å": {"Ge11": "Cl163 2.29, Ge23 2.44, Ge27 2.46, Sn12 2.68", "Sn12": "Cl160 2.36, Ge28 2.60, Ge24 2.60, Ge11 2.68", "Sn159": "Cl161 2.39, Cl162 2.45, Cl163 2.73", "Cl160": "Sn12 2.36"}, "loewdin_charges_e": {"Ge11": 0.19, "Sn12": 0.55, "Sn159": 0.7, "Cl160": -0.33, "mean of all atoms": 0.03}, "gap_eV": {"r²SCAN+rVV10": 1.77, "HSE06-D3(BJ)": 2.16}, "dipole_e_Å": -0.42, "other_bonds_since_the_reactants": "Ge11–Cl163 formed"}, {"state": "the path's end", "is": "no minimum, but the point to which the atoms were dragged", "energy_eV": -1.95, "lengths_Å": {"Sn159–Ge11": 3.23, "Cl160–Sn12": 2.36, "Sn159–Cl160": 4.17}, "other_bonds_since_the_reactants": "Ge11–Cl163 formed"}]}, "structures": {"about": "Positions in Å of the reacting groups and the atoms that hold them, with the vacuum along +z. The slab is periodic in its plane, so two bonded atoms may be printed a cell apart. The minima and saddles are r²SCAN+rVV10's.", "the path's start": "Ge11 8.98 7.99 15.07; Sn12 11.57 7.98 16.01; Ge23 8.10 5.97 14.03; Ge24 11.91 6.06 14.14; Ge27 8.07 10.03 14.09; Ge28 11.91 9.93 14.16; Sn159 7.33 9.15 18.85; Cl160 9.45 10.03 18.80; Cl161 6.84 8.41 20.96; Cl162 5.75 10.65 18.13; Cl163 7.29 7.33 17.40", "the saddle": "Ge11 8.84 7.99 15.15; Sn12 11.49 8.01 15.92; Ge23 8.09 5.95 14.03; Ge24 11.92 6.02 14.14; Ge27 8.08 10.04 14.06; Ge28 11.90 9.96 14.13; Sn159 7.63 9.33 18.85; Cl160 9.94 9.51 18.32; Cl161 7.17 8.11 20.79; Cl162 6.03 11.01 18.55; Cl163 7.12 7.76 17.05"}, "notes_on_the_results": {"doubts": ["Another proposed path, which might be lower, came to nothing in DFT. The path has a hump, at which no saddle was found.", "One of the potential's lowest adsorbed complexes reacted as DFT relaxed it, by this step or another, so there may be a way with no barrier, or a deeper well before the saddle."]}, "run_times": ["relaxations with the learned potential PET-MAD and D3(BJ) (158 atoms): 48 s on 8 vCPUs (AMD EPYC).", "r²SCAN+rVV10 relaxation in our DFT code, with the learned potential PET-MAD choosing the steps, 8 runs (158 to 163 atoms): 99 to 1,083 s each on 16 vCPUs (AMD EPYC, Intel Xeon).", "r²SCAN+rVV10 single point in our DFT code, with a search for lower electronic states, 12 runs (158 to 163 atoms): 179 to 2,250 s each on 16 vCPUs (AMD EPYC, Intel Xeon, Intel Xeon 6975P-C, Intel Xeon Platinum 8259CL, Intel Xeon Platinum 8375C).", "search for the step's paths with the learned potential PET-MAD and D3(BJ) (163 atoms): 4,125 s on 16 vCPUs (AMD EPYC).", "r²SCAN+rVV10 relaxation of a molecule in our DFT code, with the learned potential PET-MAD choosing the steps (5 atoms): 12 s on 8 vCPUs (AMD EPYC).", "r²SCAN+rVV10 single point of a molecule in our DFT code, with a search for lower electronic states (5 atoms): 16 s on 8 vCPUs (AMD EPYC).", "r²SCAN+rVV10 search for saddles and their ends in our DFT code, with the learned potential PET-MAD choosing the steps (163 atoms): 50,381 s on 16 vCPUs (Intel Xeon).", "rev-vdW-DF2 single point of a molecule in our DFT code, with a search for lower electronic states (5 atoms): 15 s on 8 vCPUs (AMD EPYC).", "RPBE single point of a molecule in our DFT code, with a search for lower electronic states (5 atoms): 8 s on 8 vCPUs (AMD EPYC).", "HSE06-D3(BJ) single point of a molecule in our DFT code, with a search for lower electronic states (5 atoms): 21 s on 8 vCPUs (AMD EPYC).", "rev-vdW-DF2 single point in our DFT code, with a search for lower electronic states, 2 runs (158 to 163 atoms): 308 to 461 s each on 16 vCPUs (Intel Xeon, Intel Xeon 6975P-C).", "RPBE single point in our DFT code, with a search for lower electronic states, 2 runs (158 to 163 atoms): 180 to 224 s each on 16 vCPUs (AMD EPYC, Intel Xeon).", "HSE06-D3(BJ) single point in our DFT code, with a search for lower electronic states, 2 runs (158 to 163 atoms): 41 to 43 s each on one H100.", "rev-vdW-DF2 single points on 3 structures in our DFT code, with a search for lower electronic states (163 atoms): 755 s on 16 vCPUs (AMD EPYC).", "RPBE single points on 3 structures in our DFT code, with a search for lower electronic states (163 atoms): 1,471 s on 16 vCPUs (Intel Xeon).", "HSE06-D3(BJ) single points on 3 structures in our DFT code, with a search for lower electronic states (163 atoms): 134 s on one H100.", "r²SCAN+rVV10 force constants by finite differences in our DFT code, 4 runs (158 to 163 atoms): 1,198 to 4,479 s each on 16 vCPUs (AMD EPYC, Intel Xeon).", "r²SCAN+rVV10 force constants by finite differences in our DFT code (5 atoms): 138 s on 8 vCPUs (AMD EPYC).", "search for the lowest product with the learned potential PET-MAD and D3(BJ) (163 atoms): 412 s on 16 vCPUs (AMD EPYC).", "ωB97M-V single point in our DFT code, with a search for lower electronic states (163 atoms): 144 s on one H100.", "single points of a molecule or a capped cluster in HSE06-D3(BJ), ωB97M-V, r²SCAN+rVV10, in a triple-zeta basis, in our DFT code, 2 runs (5 to 21 atoms): 7 to 46 s each on 8 vCPUs (AMD EPYC, AMD EPYC 9755).", "single points of a molecule or a capped cluster in HSE06-D3(BJ), ωB97M-V, r²SCAN+rVV10, in a triple-zeta basis, in our DFT code, 3 runs (26 atoms): 42 to 96 s each on 16 vCPUs (AMD EPYC, Intel Xeon, Intel Xeon 6975P-C)."]}